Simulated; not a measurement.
{"material": "V₂AlC on Si(111)", "family": "metallic compounds on silicon and germanium", "design": {"semiconductor": "Si", "face": "(111)", "contact": "V2AlC"}, "name": "V₂AlC on Si(111)", "semiconductor": "Si", "semiconductor_face": "(111)", "contact": "V2AlC", "contact_structure": "MAX phase", "contact_space_group": "P6_3/mmc", "spin": "none, so any magnetic order is left out", "terminating_element": null, "segregated_element": null, "method": "Periodic cells of alternating semiconductor and contact, each with two interfaces and its own orientation of the contact, which takes the strain. The learned potential PET-MAD chose each cell's endings and arrangement. Our DFT code then relaxed all but the semiconductor's middle in r²SCAN (PAW, 480 eV). A barrier joins r²SCAN's Fermi level to the bulk's HSE06 band edges through the electrostatic potential in that middle, with spin–orbit coupling in the valence edge. It and the interface energy are means of the cell's two interfaces. The interface energy is against the bulk semiconductor and the strained contact, whose strain energy is the learned potential's, at the chemical potentials given, which are in the middle of any range that is left free, and against the pure element for any added atoms. That with no reservoir has each cell at the potentials that favour it least, of those that the two crystals allow. A relaxation has settled once its forces are under 0.12 eV/Å and the next step promises under 0.03 eV, or once they are under 0.35 eV/Å and two steps have gained under 0.03 eV.", "check_against_measurements": {"summary": "This method failed its comparison with measurements on such contacts. Against published barriers of 12 compound contacts on Si and Ge, half of them sputtered nitrides and most with one reading, it was 0.30 eV off (root mean square). The difference between two contacts was 0.36 eV off, which is worse than the 0.26 eV of predicting none, and had the right sign in only 7 of 18 pairs that differ by 0.2 eV or more. Three of the nitrides, including the worst miss, had an amorphous layer at the interface, which the calculation lacks, but it fails without them too. SiGe and interface energies are unchecked. So these values are this method's, and aren't known to be a real contact's.", "properties": {}}, "notes": ["every interface is clean and at 0 K; the search lets the outer 3 to 4 Å of each crystal mix, which for a reactive metal can take up most or all of the contact, as that may be only 11 Å thick", "the search is short and can miss the lowest arrangement, and the barriers have no image lowering or band bending", "the k-mesh is shifted to leave out the zone's centre, so states at a band's very edge aren't sampled; a negative barrier means that the Fermi level lies in the band, and its size is rough", "VASP supplied the band edges' small steps from the k-mesh to the true extrema, and the spin–orbit shift"], "electron_barrier_eV": 0.48, "hole_barrier_eV": 0.64, "hse06_band_gap_eV": 1.12, "interface_energy_J_per_m2": 0.45, "interface_energy_with_no_reservoir_J_per_m2": 1.48, "values_are": "means over the cells", "cells_without_a_result": 0, "barrier_standard_error_eV": 0.12, "barrier_standard_error_is": "from the difference between a cell's two interfaces", "chemical_potentials_against_the_elements_eV": {"Si": 0.0, "V": -0.41, "Al": -0.82, "C": -0.82}, "cells": [{"contact_face": "(0001)", "contact_strains_percent": [0.8, 0.8], "area_angstrom2": 51.3, "formula": "C28Al21Si59V57", "electron_barrier_eV": 0.47, "hole_barrier_eV": 0.65, "interface_energy_J_per_m2": 0.43, "rough_electron_barriers_at_the_semiconductors_upper_and_lower_faces_from_the_field_in_its_middle_eV": [0.73, 0.22], "depth_of_the_deepest_atom_whose_bonding_differs_from_the_bulks_angstrom": 3.9, "k_mesh": [4, 4, 1], "largest_force_eV_per_angstrom": 0.061, "relaxation_settled": true, "thickest_mixed_layer_angstrom": 0.5, "contact_atoms": 106, "contact_atoms_over_3.6_angstrom_from_the_semiconductors": 77, "structure_from_the_learned_potential": {"lattice_angstrom": [[7.693, 0.0, 0.0], [-3.846, 6.662, 0.0], [-2.513, 0.043, 46.919]], "species": ["V", "V", "V", "V", "V", "V", "V", "C", "C", "C", "C", "C", "C", "C", "V", "V", "V", "V", "V", "V", "V", "Si", "Si", "Si", "Si", "Si", "V", "Si", "Si", "Si", "Si", "Si", "Si", "Si", "Si", "Si", "Si", "Si", "Si", "Si", "Si", "Si", "Si", "Si", "Si", "Si", "Si", "Si", "Si", "Si", "Si", "Si", "Si", "Si", "Si", "Si", "Si", "Si", "Si", "Si", "Si", "Si", "Si", "Si", "Si", "Si", "Si", "Si", "Si", "Si", "Si", "Si", "Si", "Si", "Si", "Si", "Si", "Si", "Si", "Si", "Si", "V", "V", "V", "V", "V", "V", "V", "C", "C", "C", "C", "C", "C", "C", "V", "V", "V", "V", "V", "V", "V", "Al", "Al", "Al", "Al", "Al", "Al", "Al", "V", "V", "V", "V", "V", "V", "V", "C", "C", "C", "C", "C", "C", "C", "V", "V", "V", "V", "V", "V", "V", "Al", "Al", "Al", "Al", "Al", "Al", "Al", "V", "V", "V", "V", "V", "V", "V", "C", "C", "C", "C", "C", "C", "C", "V", "V", "V", "V", "V", "V", "V", "Al", "Al", "Al", "Al", "Al", "Al", "Al"], "cartesian_positions_angstrom": [[-1.95, 5.741, -14.687], [0.26, 3.846, -14.68], [2.45, 1.937, -14.674], [5.219, 2.875, -14.676], [4.68, 0.026, -14.672], [-0.31, 0.975, -14.655], [3.016, 4.805, -14.645], [1.919, 3.527, -13.596], [4.11, 1.616, -13.573], [-0.285, 5.431, -13.574], [1.337, 0.686, -13.562], [-0.847, 2.558, -13.556], [4.664, 4.49, -13.553], [2.46, 6.353, -13.51], [2.989, 0.349, -12.512], [3.604, 3.201, -12.454], [-1.38, 4.151, -12.459], [0.794, 2.307, -12.44], [1.338, 5.054, -12.399], [-3.526, 6.113, -12.401], [5.719, 1.236, -12.384], [2.161, 3.389, -10.59], [-1.837, 5.74, -10.593], [0.477, 6.523, -10.548], [5.394, 2.886, -10.54], [-0.307, 1.27, -10.461], [-0.105, 4.047, -9.952], [0.032, 0.147, -8.362], [1.982, 3.309, -8.262], [0.108, 6.623, -8.25], [5.665, 3.286, -8.253], [3.83, 4.568, -7.512], [1.996, 1.086, -7.485], [0.004, 4.38, -7.471], [5.816, 1.105, -7.39], [1.923, 1.11, -5.104], [0.0, 4.442, -5.104], [5.77, 1.11, -5.104], [3.846, 4.442, -5.104], [3.846, 2.221, -4.318], [1.923, 5.552, -4.318], [0.0, 2.221, -4.318], [-1.923, 5.552, -4.318], [3.846, 2.221, -1.963], [1.923, 5.552, -1.963], [0.0, 2.221, -1.963], [-1.923, 5.552, -1.963], [-1.923, 3.331, -1.178], [-3.846, 6.662, -1.178], [1.923, 3.331, -1.178], [0.0, 6.662, -1.178], [-1.923, 3.331, 1.178], [-3.846, 6.662, 1.178], [1.923, 3.331, 1.178], [0.0, 6.662, 1.178], [0.0, 4.442, 1.963], [1.923, 1.11, 1.963], [3.846, 4.442, 1.963], [5.77, 1.11, 1.963], [0.0, 4.442, 4.318], [1.923, 1.11, 4.318], [3.846, 4.442, 4.318], [5.77, 1.11, 4.318], [1.923, 5.552, 5.104], [3.846, 2.221, 5.104], [-1.923, 5.552, 5.104], [0.0, 2.221, 5.104], [3.846, 2.261, 7.424], [-1.947, 5.612, 7.464], [1.869, 5.495, 7.458], [3.851, 0.061, 8.243], [5.742, 3.4, 8.212], [3.753, 6.576, 8.302], [1.917, 3.276, 8.323], [-0.038, 2.178, 7.536], [4.004, 0.311, 10.569], [-1.829, 3.657, 10.538], [3.551, 6.011, 10.607], [2.357, 2.752, 10.595], [0.463, 4.572, 10.641], [-0.02, 1.882, 10.746], [1.583, 6.082, 12.496], [3.838, 4.22, 12.436], [-1.119, 5.17, 12.523], [6.025, 2.305, 12.592], [3.224, 1.358, 12.581], [1.059, 3.237, 12.637], [0.47, 0.426, 12.646], [2.172, 4.533, 13.649], [6.539, 0.704, 13.696], [-0.612, 3.586, 13.695], [-0.04, 6.423, 13.685], [4.345, 2.626, 13.643], [-2.793, 5.462, 13.662], [1.605, 1.662, 13.75], [4.901, 1.028, 14.777], [0.507, 4.85, 14.79], [3.247, 5.766, 14.784], [-2.27, 3.892, 14.781], [2.161, 0.058, 14.8], [2.727, 2.964, 14.793], [-0.057, 1.994, 14.837], [5.983, 2.306, 16.959], [1.059, 3.264, 16.959], [-1.145, 5.15, 16.957], [0.5, 0.388, 16.959], [3.8, 4.21, 16.96], [1.601, 6.112, 16.953], [3.251, 1.352, 16.954], [-2.248, 3.884, 19.126], [0.499, 4.837, 19.124], [2.148, 0.077, 19.122], [-0.051, 1.98, 19.12], [3.246, 5.788, 19.125], [4.894, 1.029, 19.124], [2.697, 2.932, 19.124], [-0.601, 3.569, 20.24], [2.146, 4.521, 20.242], [-0.052, 6.424, 20.242], [1.596, 1.665, 20.239], [-2.799, 5.473, 20.241], [6.542, 0.714, 20.24], [4.344, 2.617, 20.242], [5.994, 2.3, 21.358], [1.048, 3.251, 21.357], [-1.15, 5.155, 21.358], [0.499, 0.397, 21.357], [3.796, 4.203, 21.358], [1.598, 6.107, 21.358], [3.246, 1.348, 21.358], [-2.25, 3.886, 23.521], [0.497, 4.837, 23.52], [2.146, 0.079, 23.52], [-0.052, 1.982, 23.521], [3.245, 5.79, 23.52], [4.893, 1.031, 23.52], [2.695, 2.934, 23.521], [5.992, 2.3, 25.687], [1.046, 3.251, 25.687], [-1.152, 5.155, 25.686], [0.497, 0.396, 25.687], [3.794, 4.203, 25.687], [1.596, 6.106, 25.686], [3.244, 1.348, 25.686], [-0.602, 3.569, 26.802], [2.146, 4.521, 26.802], [-0.052, 6.424, 26.802], [1.596, 1.666, 26.803], [-2.8, 5.473, 26.803], [6.542, 0.714, 26.803], [4.343, 2.618, 26.802], [-2.249, 3.886, 27.92], [0.499, 4.838, 27.919], [2.147, 0.079, 27.92], [-0.051, 1.983, 27.922], [3.246, 5.791, 27.921], [4.894, 1.031, 27.919], [2.695, 2.935, 27.92], [5.985, 2.295, 30.083], [1.049, 3.257, 30.084], [-1.146, 5.156, 30.082], [0.502, 0.398, 30.081], [3.793, 4.203, 30.079], [1.589, 6.11, 30.082], [3.245, 1.346, 30.081]]}, "structure_relaxed_in_r2scan": {"lattice_angstrom": [[7.693, 0.0, 0.0], [-3.846, 6.662, 0.0], [-2.518, 0.073, 46.799]], "species": ["V", "V", "V", "V", "V", "V", "V", "C", "C", "C", "C", "C", "C", "C", "V", "V", "V", "V", "V", "V", "V", "Si", "Si", "Si", "Si", "Si", "V", "Si", "Si", "Si", "Si", "Si", "Si", "Si", "Si", "Si", "Si", "Si", "Si", "Si", "Si", "Si", "Si", "Si", "Si", "Si", "Si", "Si", "Si", "Si", "Si", "Si", "Si", "Si", "Si", "Si", "Si", "Si", "Si", "Si", "Si", "Si", "Si", "Si", "Si", "Si", "Si", "Si", "Si", "Si", "Si", "Si", "Si", "Si", "Si", "Si", "Si", "Si", "Si", "Si", "Si", "V", "V", "V", "V", "V", "V", "V", "C", "C", "C", "C", "C", "C", "C", "V", "V", "V", "V", "V", "V", "V", "Al", "Al", "Al", "Al", "Al", "Al", "Al", "V", "V", "V", "V", "V", "V", "V", "C", "C", "C", "C", "C", "C", "C", "V", "V", "V", "V", "V", "V", "V", "Al", "Al", "Al", "Al", "Al", "Al", "Al", "V", "V", "V", "V", "V", "V", "V", "C", "C", "C", "C", "C", "C", "C", "V", "V", "V", "V", "V", "V", "V", "Al", "Al", "Al", "Al", "Al", "Al", "Al"], "cartesian_positions_angstrom": [[-1.919, 5.712, -14.672], [0.289, 3.806, -14.66], [2.48, 1.904, -14.656], [5.247, 2.844, -14.65], [4.71, 0.006, -14.664], [-0.266, 0.944, -14.633], [3.044, 4.766, -14.639], [1.944, 3.5, -13.574], [4.144, 1.58, -13.555], [-0.259, 5.396, -13.569], [1.363, 0.647, -13.538], [-0.821, 2.528, -13.53], [4.69, 4.466, -13.549], [2.474, 6.334, -13.506], [3.019, 0.31, -12.52], [3.63, 3.174, -12.448], [-1.357, 4.114, -12.427], [0.821, 2.284, -12.423], [1.373, 5.042, -12.413], [-3.525, 6.061, -12.399], [5.755, 1.221, -12.355], [2.198, 3.381, -10.582], [-1.851, 5.75, -10.588], [0.528, 6.523, -10.559], [5.278, 2.887, -10.553], [-0.28, 1.28, -10.449], [-0.143, 3.989, -10.074], [0.031, 0.164, -8.354], [1.999, 3.316, -8.242], [0.108, 6.599, -8.263], [5.663, 3.29, -8.262], [3.841, 4.579, -7.497], [2.006, 1.087, -7.483], [0.013, 4.375, -7.477], [5.8, 1.106, -7.393], [1.923, 1.11, -5.104], [0.0, 4.442, -5.104], [5.77, 1.11, -5.104], [3.846, 4.442, -5.104], [3.846, 2.221, -4.318], [1.923, 5.552, -4.318], [0.0, 2.221, -4.318], [-1.923, 5.552, -4.318], [3.846, 2.221, -1.963], [1.923, 5.552, -1.963], [0.0, 2.221, -1.963], [-1.923, 5.552, -1.963], [-1.923, 3.331, -1.178], [-3.846, 6.662, -1.178], [1.923, 3.331, -1.178], [0.0, 6.662, -1.178], [-1.923, 3.331, 1.178], [-3.846, 6.662, 1.178], [1.923, 3.331, 1.178], [0.0, 6.662, 1.178], [0.0, 4.442, 1.963], [1.923, 1.11, 1.963], [3.846, 4.442, 1.963], [5.77, 1.11, 1.963], [0.0, 4.442, 4.318], [1.923, 1.11, 4.318], [3.846, 4.442, 4.318], [5.77, 1.11, 4.318], [1.923, 5.552, 5.104], [3.846, 2.221, 5.104], [-1.923, 5.552, 5.104], [0.0, 2.221, 5.104], [3.819, 2.246, 7.433], [-1.954, 5.582, 7.467], [1.868, 5.486, 7.443], [3.839, 0.031, 8.241], [5.733, 3.371, 8.219], [3.746, 6.564, 8.308], [1.906, 3.288, 8.355], [-0.035, 2.167, 7.559], [3.92, 0.236, 10.585], [-1.887, 3.608, 10.554], [3.548, 5.98, 10.614], [2.55, 2.894, 10.644], [0.486, 4.508, 10.583], [0.012, 1.884, 10.712], [1.584, 6.068, 12.476], [3.85, 4.221, 12.434], [-1.108, 5.164, 12.506], [6.033, 2.306, 12.624], [3.245, 1.382, 12.582], [1.072, 3.234, 12.628], [0.484, 0.421, 12.628], [2.193, 4.521, 13.647], [6.555, 0.691, 13.685], [-0.585, 3.576, 13.704], [-0.021, 6.42, 13.671], [4.364, 2.631, 13.66], [-2.769, 5.465, 13.65], [1.622, 1.658, 13.738], [4.926, 1.014, 14.779], [0.535, 4.843, 14.786], [3.277, 5.766, 14.769], [-2.236, 3.892, 14.782], [2.183, 0.054, 14.785], [2.752, 2.947, 14.792], [-0.022, 1.98, 14.835], [5.998, 2.3, 16.948], [1.072, 3.259, 16.948], [-1.128, 5.149, 16.944], [0.517, 0.381, 16.945], [3.815, 4.209, 16.947], [1.619, 6.107, 16.941], [3.262, 1.344, 16.943], [-2.22, 3.881, 19.096], [0.528, 4.833, 19.097], [2.177, 0.073, 19.094], [-0.022, 1.978, 19.092], [3.274, 5.784, 19.098], [4.923, 1.024, 19.095], [2.726, 2.929, 19.095], [-0.582, 3.567, 20.209], [2.166, 4.52, 20.211], [-0.033, 6.423, 20.21], [1.616, 1.665, 20.207], [-2.78, 5.471, 20.21], [6.561, 0.714, 20.208], [4.364, 2.616, 20.21], [6.002, 2.303, 21.324], [1.056, 3.254, 21.323], [-1.142, 5.158, 21.324], [0.507, 0.401, 21.322], [3.804, 4.207, 21.325], [1.605, 6.111, 21.325], [3.254, 1.351, 21.323], [-2.227, 3.884, 23.474], [0.519, 4.836, 23.473], [2.167, 0.078, 23.473], [-0.03, 1.981, 23.473], [3.268, 5.79, 23.474], [4.914, 1.03, 23.474], [2.717, 2.933, 23.474], [5.998, 2.304, 25.624], [1.052, 3.255, 25.622], [-1.145, 5.159, 25.622], [0.503, 0.4, 25.624], [3.801, 4.207, 25.624], [1.603, 6.11, 25.622], [3.25, 1.351, 25.624], [-0.586, 3.568, 26.736], [2.162, 4.52, 26.735], [-0.036, 6.423, 26.736], [1.612, 1.664, 26.737], [-2.784, 5.471, 26.737], [6.558, 0.712, 26.736], [4.36, 2.616, 26.737], [-2.223, 3.882, 27.851], [0.524, 4.831, 27.848], [2.174, 0.073, 27.85], [-0.026, 1.978, 27.849], [3.27, 5.783, 27.851], [4.92, 1.025, 27.848], [2.721, 2.93, 27.849], [6.002, 2.288, 29.997], [1.062, 3.252, 29.998], [-1.132, 5.148, 29.998], [0.514, 0.399, 29.994], [3.805, 4.197, 29.995], [1.602, 6.109, 29.997], [3.261, 1.349, 29.994]]}}, {"contact_face": "(0001)", "contact_strains_percent": [1.8, 1.8], "area_angstrom2": 89.7, "formula": "C36Al24Si104V73", "electron_barrier_eV": 0.54, "hole_barrier_eV": 0.58, "interface_energy_J_per_m2": 0.41, "rough_electron_barriers_at_the_semiconductors_upper_and_lower_faces_from_the_field_in_its_middle_eV": [0.28, 0.8], "depth_of_the_deepest_atom_whose_bonding_differs_from_the_bulks_angstrom": 3.9, "k_mesh": [4, 4, 1], "largest_force_eV_per_angstrom": 0.097, "relaxation_settled": true, "thickest_mixed_layer_angstrom": 0.6, "contact_atoms": 133, "contact_atoms_over_3.6_angstrom_from_the_semiconductors": 84, "structure_from_the_learned_potential": {"lattice_angstrom": [[-1.923, 9.993, 0.0], [-7.693, -6.662, 0.0], [-1.955, -0.889, 40.246]], "species": ["V", "V", "V", "V", "V", "V", "V", "V", "V", "V", "V", "V", "C", "C", "C", "C", "C", "C", "C", "C", "C", "C", "C", "C", "V", "V", "V", "V", "V", "V", "V", "V", "V", "V", "V", "V", "Si", "Si", "Si", "Si", "Si", "Si", "Si", "Si", "Si", "Si", "Si", "Si", "Si", "Si", "Si", "Si", "Si", "Si", "Si", "Si", "Si", "Si", "Si", "Si", "Si", "Si", "Si", "Si", "Si", "Si", "Si", "Si", "Si", "Si", "Si", "Si", "Si", "Si", "Si", "Si", "Si", "Si", "Si", "Si", "Si", "Si", "Si", "Si", "Si", "Si", "Si", "Si", "Si", "Si", "Si", "Si", "Si", "Si", "Si", "Si", "Si", "Si", "Si", "Si", "Si", "Si", "Si", "Si", "Si", "Si", "Si", "Si", "Si", "Si", "Si", "Si", "Si", "Si", "Si", "Si", "Si", "Si", "Si", "Si", "Si", "Si", "Si", "Si", "Si", "Si", "Si", "Si", "Si", "Si", "V", "Si", "Si", "Si", "Si", "Si", "Si", "Si", "Si", "Si", "Si", "V", "V", "V", "V", "V", "V", "V", "V", "V", "V", "V", "V", "C", "C", "C", "C", "C", "C", "C", "C", "C", "C", "C", "C", "V", "V", "V", "V", "V", "V", "V", "V", "V", "V", "V", "V", "Al", "Al", "Al", "Al", "Al", "Al", "Al", "Al", "Al", "Al", "Al", "Al", "V", "V", "V", "V", "V", "V", "V", "V", "V", "V", "V", "V", "C", "C", "C", "C", "C", "C", "C", "C", "C", "C", "C", "C", "V", "V", "V", "V", "V", "V", "V", "V", "V", "V", "V", "V", "Al", "Al", "Al", "Al", "Al", "Al", "Al", "Al", "Al", "Al", "Al", "Al"], "cartesian_positions_angstrom": [[-3.259, -2.254, -14.77], [-2.238, 0.621, -14.77], [-2.183, 8.294, -14.77], [-3.187, 5.518, -14.7], [-5.16, 0.001, -14.702], [-7.028, -5.523, -14.699], [-6.102, 4.99, -14.696], [-7.036, 2.21, -14.698], [-4.16, 2.79, -14.697], [-6.106, -2.782, -14.671], [-7.994, -0.572, -14.672], [-1.272, 3.351, -14.671], [-1.919, -1.11, -13.834], [-4.829, 6.102, -13.651], [-3.833, 1.134, -13.651], [-8.635, 2.756, -13.65], [-4.796, -1.688, -13.6], [-1.903, 6.679, -13.602], [-0.981, 1.671, -13.597], [-5.765, 3.33, -13.584], [-2.875, 3.886, -13.557], [-6.73, 0.549, -13.559], [-5.768, -4.437, -13.555], [-7.688, -2.221, -13.524], [-3.564, 7.271, -12.663], [-3.452, -0.546, -12.661], [-0.663, -0.065, -12.659], [-7.373, 3.862, -12.476], [-5.421, 1.668, -12.479], [-4.498, 4.458, -12.474], [-6.347, -1.138, -12.453], [-7.418, -3.921, -12.454], [-1.604, 5.06, -12.455], [-4.5, -3.375, -12.429], [-8.281, 1.115, -12.433], [-2.588, 2.26, -12.428], [-1.913, -1.114, -10.741], [-6.942, 2.28, -10.561], [-4.294, 2.839, -10.56], [-6.084, 4.859, -10.557], [-4.072, 6.309, -10.564], [-4.029, 0.374, -10.563], [-9.19, 3.32, -10.559], [-6.298, -2.798, -10.517], [-7.88, -0.718, -10.519], [-1.2, 3.529, -10.517], [-5.76, 3.336, -8.515], [-5.8, -3.268, -8.246], [-1.845, 3.332, -8.246], [-7.722, -0.059, -8.247], [-3.862, 6.6, -8.251], [-3.886, 0.051, -8.25], [-9.545, 3.345, -8.247], [-3.848, -2.203, -7.498], [-1.901, 1.108, -7.498], [-1.931, 7.758, -7.498], [-7.635, 4.473, -7.475], [-3.84, 4.383, -7.473], [-5.818, 1.144, -7.476], [-7.687, -2.218, -7.369], [-7.693, -2.221, -5.104], [-1.923, 7.773, -5.104], [-5.77, 1.11, -5.104], [-7.693, 4.442, -5.104], [-1.923, 1.11, -5.104], [-3.846, 4.442, -5.104], [-3.846, -2.221, -5.104], [-5.77, -1.11, -4.318], [-7.693, 2.221, -4.318], [-3.846, 2.221, -4.318], [-5.77, 5.552, -4.318], [-7.693, -4.442, -4.318], [-1.923, 5.552, -4.318], [-1.923, -1.11, -4.318], [-5.77, -1.11, -1.963], [-7.693, 2.221, -1.963], [-3.846, 2.221, -1.963], [-5.77, 5.552, -1.963], [-7.693, -4.442, -1.963], [-1.923, 5.552, -1.963], [-1.923, -1.11, -1.963], [-3.846, 0.0, -1.178], [-5.77, 3.331, -1.178], [-1.923, 3.331, -1.178], [-3.846, 6.662, -1.178], [-5.77, -3.331, -1.178], [-7.693, 0.0, -1.178], [-1.923, 9.993, -1.178], [-3.846, 0.0, 1.178], [-5.77, 3.331, 1.178], [-1.923, 3.331, 1.178], [-3.846, 6.662, 1.178], [-5.77, -3.331, 1.178], [-7.693, 0.0, 1.178], [-1.923, 9.993, 1.178], [-1.923, 1.11, 1.963], [-3.846, 4.442, 1.963], [-7.693, -2.221, 1.963], [-1.923, 7.773, 1.963], [-3.846, -2.221, 1.963], [-5.77, 1.11, 1.963], [-7.693, 4.442, 1.963], [-1.923, 1.11, 4.318], [-3.846, 4.442, 4.318], [-7.693, -2.221, 4.318], [-1.923, 7.773, 4.318], [-3.846, -2.221, 4.318], [-5.77, 1.11, 4.318], [-7.693, 4.442, 4.318], [-7.693, -4.442, 5.104], [-1.923, 5.552, 5.104], [-5.77, -1.11, 5.104], [-7.693, 2.221, 5.104], [-1.923, -1.11, 5.104], [-3.846, 2.221, 5.104], [-5.77, 5.552, 5.104], [-1.957, -1.094, 7.452], [-7.718, 2.257, 7.418], [-7.73, -4.428, 7.475], [-1.904, 5.564, 7.47], [-5.737, 5.576, 7.451], [-5.795, -1.088, 7.519], [-3.94, 2.219, 7.484], [-0.027, -0.012, 8.208], [-1.994, 3.327, 8.225], [-5.856, 3.391, 8.26], [-5.766, -3.379, 8.288], [-3.79, 6.689, 8.308], [-7.686, 0.078, 8.297], [-3.869, 0.012, 8.399], [-5.288, -1.562, 10.172], [-2.186, 9.428, 10.462], [-6.323, 3.945, 10.499], [-2.149, 3.344, 10.533], [-2.936, 6.988, 10.54], [-4.603, 0.97, 10.577], [-6.227, -3.981, 10.572], [-7.072, 0.507, 10.53], [-5.523, 6.529, 10.613], [-7.847, -2.028, 10.607], [-2.751, -1.001, 10.677], [-8.066, 4.161, 12.366], [-2.218, 5.223, 12.397], [-9.006, 1.309, 12.388], [-3.251, 2.403, 12.452], [-6.105, 1.931, 12.421], [-5.18, 4.752, 12.487], [-1.372, 0.174, 12.522], [-8.025, -3.66, 12.482], [-4.188, -0.371, 12.591], [-7.02, -0.892, 12.56], [-5.149, -3.034, 12.582], [-4.22, 7.408, 12.618], [-7.73, 2.462, 13.49], [-7.731, -5.344, 13.554], [-8.67, -0.334, 13.558], [-4.836, 3.03, 13.54], [-6.768, 5.224, 13.587], [-2.895, 8.552, 13.608], [-1.95, 3.554, 13.579], [-3.837, 5.755, 13.618], [-2.93, 0.785, 13.639], [-5.791, 0.264, 13.64], [-6.771, -2.566, 13.662], [-3.869, -1.999, 13.737], [-9.288, 3.001, 14.647], [-6.455, 3.546, 14.644], [-3.543, 4.102, 14.655], [-1.622, 1.895, 14.674], [-2.553, 6.884, 14.684], [-7.416, 0.82, 14.662], [-6.444, -4.258, 14.696], [-8.381, -1.994, 14.689], [-4.533, 1.376, 14.704], [-2.57, -0.873, 14.757], [-5.47, 6.297, 14.749], [-5.493, -1.428, 14.766], [-5.164, -3.122, 16.866], [-6.133, 1.9, 16.845], [-7.106, -0.865, 16.856], [-8.042, -3.661, 16.85], [-1.283, 0.239, 16.854], [-8.034, 4.1, 16.844], [-9.001, 1.347, 16.845], [-2.279, 5.219, 16.849], [-3.226, 2.452, 16.85], [-4.194, -0.309, 16.869], [-4.179, 7.433, 16.864], [-5.156, 4.636, 16.85], [-6.44, -4.222, 19.012], [-7.402, 0.78, 19.012], [-8.364, -1.999, 19.01], [-1.63, 1.887, 19.01], [-2.59, -0.888, 19.012], [-9.322, 2.997, 19.013], [-2.591, 6.884, 19.013], [-3.555, 4.107, 19.011], [-4.518, 1.335, 19.012], [-5.479, -1.443, 19.011], [-5.477, 6.325, 19.012], [-6.44, 3.552, 19.013], [-6.762, -2.553, 20.114], [-7.722, 2.445, 20.117], [-8.684, -0.332, 20.115], [-1.953, 3.555, 20.112], [-2.915, 0.78, 20.114], [-7.722, -5.328, 20.115], [-2.913, 8.552, 20.117], [-3.874, 5.775, 20.116], [-4.837, 3.0, 20.116], [-5.8, 0.225, 20.115], [-3.876, -1.997, 20.115], [-6.761, 5.219, 20.117], [-5.158, -3.108, 21.217], [-6.119, 1.891, 21.217], [-7.081, -0.888, 21.216], [-8.045, -3.663, 21.215], [-1.31, 0.225, 21.216], [-8.043, 4.108, 21.217], [-9.001, 1.333, 21.217], [-2.269, 5.217, 21.215], [-3.232, 2.447, 21.215], [-4.195, -0.33, 21.217], [-4.193, 7.44, 21.218], [-5.155, 4.663, 21.217], [-6.471, -4.236, 23.368], [-7.397, 0.78, 23.379], [-8.364, -2.008, 23.384], [-1.638, 1.894, 23.385], [-2.573, -0.872, 23.36], [-9.325, 2.994, 23.38], [-2.562, 6.866, 23.369], [-3.546, 4.111, 23.385], [-4.516, 1.369, 23.368], [-5.501, -1.434, 23.36], [-5.474, 6.305, 23.36], [-6.444, 3.556, 23.38]]}, "structure_relaxed_in_r2scan": {"lattice_angstrom": [[-1.923, 9.993, 0.0], [-7.693, -6.662, 0.0], [-2.194, -0.662, 40.127]], "species": ["V", "V", "V", "V", "V", "V", "V", "V", "V", "V", "V", "V", "C", "C", "C", "C", "C", "C", "C", "C", "C", "C", "C", "C", "V", "V", "V", "V", "V", "V", "V", "V", "V", "V", "V", "V", "Si", "Si", "Si", "Si", "Si", "Si", "Si", "Si", "Si", "Si", "Si", "Si", "Si", "Si", "Si", "Si", "Si", "Si", "Si", "Si", "Si", "Si", "Si", "Si", "Si", "Si", "Si", "Si", "Si", "Si", "Si", "Si", "Si", "Si", "Si", "Si", "Si", "Si", "Si", "Si", "Si", "Si", "Si", "Si", "Si", "Si", "Si", "Si", "Si", "Si", "Si", "Si", "Si", "Si", "Si", "Si", "Si", "Si", "Si", "Si", "Si", "Si", "Si", "Si", "Si", "Si", "Si", "Si", "Si", "Si", "Si", "Si", "Si", "Si", "Si", "Si", "Si", "Si", "Si", "Si", "Si", "Si", "Si", "Si", "Si", "Si", "Si", "Si", "Si", "Si", "Si", "Si", "Si", "Si", "V", "Si", "Si", "Si", "Si", "Si", "Si", "Si", "Si", "Si", "Si", "V", "V", "V", "V", "V", "V", "V", "V", "V", "V", "V", "V", "C", "C", "C", "C", "C", "C", "C", "C", "C", "C", "C", "C", "V", "V", "V", "V", "V", "V", "V", "V", "V", "V", "V", "V", "Al", "Al", "Al", "Al", "Al", "Al", "Al", "Al", "Al", "Al", "Al", "Al", "V", "V", "V", "V", "V", "V", "V", "V", "V", "V", "V", "V", "C", "C", "C", "C", "C", "C", "C", "C", "C", "C", "C", "C", "V", "V", "V", "V", "V", "V", "V", "V", "V", "V", "V", "V", "Al", "Al", "Al", "Al", "Al", "Al", "Al", "Al", "Al", "Al", "Al", "Al"], "cartesian_positions_angstrom": [[-3.24, -2.259, -14.765], [-2.237, 0.584, -14.766], [-2.198, 8.285, -14.764], [-3.179, 5.504, -14.679], [-5.156, -0.024, -14.678], [-7.028, -5.537, -14.679], [-6.094, 4.971, -14.674], [-7.028, 2.202, -14.675], [-4.164, 2.774, -14.678], [-6.112, -2.804, -14.622], [-7.985, -0.594, -14.624], [-1.267, 3.34, -14.626], [-1.919, -1.126, -13.812], [-4.811, 6.082, -13.642], [-3.844, 1.108, -13.643], [-8.635, 2.756, -13.641], [-4.799, -1.707, -13.578], [-1.902, 6.657, -13.582], [-0.974, 1.655, -13.584], [-5.763, 3.317, -13.565], [-2.871, 3.879, -13.526], [-6.721, 0.528, -13.524], [-5.771, -4.459, -13.521], [-7.687, -2.241, -13.451], [-3.549, 7.268, -12.651], [-3.45, -0.579, -12.652], [-0.678, -0.072, -12.654], [-7.37, 3.848, -12.438], [-5.42, 1.658, -12.443], [-4.497, 4.442, -12.44], [-6.332, -1.162, -12.378], [-7.436, -3.962, -12.371], [-1.607, 5.063, -12.376], [-4.457, -3.388, -12.456], [-8.303, 1.13, -12.466], [-2.604, 2.207, -12.462], [-1.914, -1.124, -10.711], [-7.036, 2.22, -10.513], [-4.181, 2.787, -10.514], [-6.082, 4.922, -10.511], [-3.896, 6.18, -10.57], [-4.232, 0.264, -10.569], [-9.194, 3.559, -10.568], [-6.014, -3.022, -10.536], [-7.863, -0.389, -10.539], [-1.503, 3.374, -10.537], [-5.772, 3.336, -8.454], [-5.792, -3.31, -8.218], [-1.893, 3.346, -8.22], [-7.698, -0.031, -8.225], [-3.838, 6.609, -8.263], [-3.898, 0.02, -8.258], [-9.576, 3.366, -8.259], [-3.836, -2.226, -7.498], [-1.93, 1.108, -7.497], [-1.922, 7.78, -7.501], [-7.65, 4.439, -7.45], [-3.87, 4.406, -7.45], [-5.79, 1.153, -7.454], [-7.691, -2.22, -7.397], [-7.693, -2.221, -5.104], [-1.923, 7.773, -5.104], [-5.77, 1.11, -5.104], [-7.693, 4.442, -5.104], [-1.923, 1.11, -5.104], [-3.846, 4.442, -5.104], [-3.846, -2.221, -5.104], [-5.77, -1.11, -4.318], [-7.693, 2.221, -4.318], [-3.846, 2.221, -4.318], [-5.77, 5.552, -4.318], [-7.693, -4.442, -4.318], [-1.923, 5.552, -4.318], [-1.923, -1.11, -4.318], [-5.77, -1.11, -1.963], [-7.693, 2.221, -1.963], [-3.846, 2.221, -1.963], [-5.77, 5.552, -1.963], [-7.693, -4.442, -1.963], [-1.923, 5.552, -1.963], [-1.923, -1.11, -1.963], [-3.846, 0.0, -1.178], [-5.77, 3.331, -1.178], [-1.923, 3.331, -1.178], [-3.846, 6.662, -1.178], [-5.77, -3.331, -1.178], [-7.693, 0.0, -1.178], [-1.923, 9.993, -1.178], [-3.846, 0.0, 1.178], [-5.77, 3.331, 1.178], [-1.923, 3.331, 1.178], [-3.846, 6.662, 1.178], [-5.77, -3.331, 1.178], [-7.693, 0.0, 1.178], [-1.923, 9.993, 1.178], [-1.923, 1.11, 1.963], [-3.846, 4.442, 1.963], [-7.693, -2.221, 1.963], [-1.923, 7.773, 1.963], [-3.846, -2.221, 1.963], [-5.77, 1.11, 1.963], [-7.693, 4.442, 1.963], [-1.923, 1.11, 4.318], [-3.846, 4.442, 4.318], [-7.693, -2.221, 4.318], [-1.923, 7.773, 4.318], [-3.846, -2.221, 4.318], [-5.77, 1.11, 4.318], [-7.693, 4.442, 4.318], [-7.693, -4.442, 5.104], [-1.923, 5.552, 5.104], [-5.77, -1.11, 5.104], [-7.693, 2.221, 5.104], [-1.923, -1.11, 5.104], [-3.846, 2.221, 5.104], [-5.77, 5.552, 5.104], [-1.941, -1.12, 7.428], [-7.704, 2.232, 7.425], [-7.725, -4.436, 7.456], [-1.885, 5.549, 7.457], [-5.747, 5.578, 7.489], [-5.753, -1.114, 7.506], [-3.921, 2.202, 7.488], [-0.026, -0.015, 8.215], [-1.988, 3.322, 8.219], [-5.846, 3.368, 8.279], [-5.789, -3.383, 8.328], [-3.774, 6.688, 8.287], [-7.673, 0.037, 8.347], [-3.798, -0.001, 8.386], [-5.653, -1.227, 10.071], [-1.981, 9.82, 10.542], [-6.394, 3.677, 10.556], [-2.258, 3.385, 10.54], [-3.144, 6.933, 10.566], [-4.925, 1.235, 10.581], [-6.522, -3.736, 10.59], [-7.432, 0.789, 10.604], [-5.829, 6.92, 10.578], [-8.082, -1.774, 10.6], [-3.064, -0.638, 10.622], [-8.287, 4.332, 12.322], [-2.426, 5.389, 12.373], [-9.236, 1.508, 12.368], [-3.516, 2.603, 12.433], [-6.347, 2.099, 12.482], [-5.425, 4.955, 12.408], [-1.569, 0.397, 12.426], [-8.256, -3.44, 12.476], [-4.449, -0.154, 12.578], [-7.254, -0.674, 12.576], [-5.4, -2.825, 12.558], [-4.448, 7.647, 12.521], [-7.974, 2.657, 13.509], [-7.952, -5.135, 13.511], [-8.91, -0.131, 13.553], [-5.08, 3.238, 13.533], [-6.992, 5.437, 13.535], [-3.134, 8.767, 13.543], [-2.187, 3.744, 13.554], [-4.088, 5.976, 13.541], [-3.155, 0.98, 13.587], [-6.027, 0.454, 13.67], [-7.0, -2.349, 13.659], [-4.1, -1.789, 13.679], [-9.549, 3.212, 14.613], [-6.686, 3.781, 14.623], [-3.786, 4.325, 14.615], [-1.863, 2.087, 14.639], [-2.812, 7.094, 14.634], [-7.668, 1.011, 14.675], [-6.671, -4.058, 14.663], [-8.631, -1.801, 14.687], [-4.745, 1.585, 14.695], [-2.798, -0.659, 14.702], [-5.693, 6.516, 14.695], [-5.72, -1.239, 14.758], [-5.393, -2.93, 16.821], [-6.367, 2.114, 16.808], [-7.345, -0.667, 16.82], [-8.277, -3.466, 16.809], [-1.527, 0.445, 16.81], [-8.276, 4.302, 16.804], [-9.262, 1.554, 16.803], [-2.532, 5.435, 16.804], [-3.452, 2.674, 16.806], [-4.415, -0.103, 16.828], [-4.426, 7.644, 16.816], [-5.391, 4.848, 16.804], [-6.678, -4.014, 18.952], [-7.643, 0.991, 18.949], [-8.604, -1.791, 18.946], [-1.869, 2.096, 18.951], [-2.828, -0.679, 18.956], [-9.562, 3.208, 18.955], [-2.832, 7.096, 18.954], [-3.793, 4.32, 18.952], [-4.756, 1.546, 18.949], [-5.715, -1.235, 18.942], [-5.712, 6.539, 18.956], [-6.677, 3.765, 18.953], [-6.996, -2.346, 20.047], [-7.957, 2.653, 20.053], [-8.919, -0.125, 20.048], [-2.188, 3.762, 20.048], [-3.15, 0.987, 20.053], [-7.956, -5.121, 20.054], [-3.146, 8.76, 20.059], [-4.108, 5.983, 20.058], [-5.071, 3.207, 20.051], [-6.035, 0.431, 20.048], [-4.11, -1.79, 20.058], [-6.994, 5.428, 20.056], [-5.394, -2.902, 21.158], [-6.352, 2.098, 21.152], [-7.317, -0.681, 21.148], [-8.278, -3.455, 21.15], [-1.542, 0.436, 21.156], [-8.275, 4.316, 21.154], [-9.231, 1.539, 21.155], [-2.5, 5.423, 21.153], [-3.466, 2.653, 21.15], [-4.432, -0.121, 21.156], [-4.422, 7.648, 21.162], [-5.386, 4.867, 21.155], [-6.716, -4.033, 23.292], [-7.62, 0.984, 23.298], [-8.595, -1.81, 23.311], [-1.876, 2.109, 23.311], [-2.81, -0.665, 23.276], [-9.559, 3.197, 23.3], [-2.785, 7.066, 23.292], [-3.769, 4.323, 23.311], [-4.747, 1.591, 23.291], [-5.732, -1.228, 23.273], [-5.709, 6.516, 23.275], [-6.68, 3.769, 23.3]]}}, {"contact_face": "(0001)", "contact_strains_percent": [-2.2, -2.2], "area_angstrom2": 89.7, "formula": "C39Al26Si106V80", "electron_barrier_eV": 0.41, "hole_barrier_eV": 0.71, "interface_energy_J_per_m2": 0.5, "depth_of_the_deepest_atom_whose_bonding_differs_from_the_bulks_angstrom": 3.9, "k_mesh": [4, 4, 1], "largest_force_eV_per_angstrom": 0.074, "relaxation_settled": true, "thickest_mixed_layer_angstrom": 0.7, "contact_atoms": 145, "contact_atoms_over_3.6_angstrom_from_the_semiconductors": 91, "structure_from_the_learned_potential": {"lattice_angstrom": [[-1.923, 9.993, 0.0], [-7.693, -6.662, 0.0], [-1.304, -2.066, 40.731]], "species": ["V", "V", "V", "V", "V", "V", "V", "V", "V", "V", "V", "V", "V", "C", "C", "C", "C", "C", "C", "C", "C", "C", "C", "C", "C", "C", "V", "V", "V", "V", "V", "V", "V", "V", "V", "V", "V", "V", "V", "Si", "Si", "Si", "Si", "Si", "Si", "Si", "Si", "Si", "Si", "Si", "V", "Si", "Si", "Si", "Si", "Si", "Si", "Si", "Si", "Si", "Si", "Si", "Si", "Si", "Si", "Si", "Si", "Si", "Si", "Si", "Si", "Si", "Si", "Si", "Si", "Si", "Si", "Si", "Si", "Si", "Si", "Si", "Si", "Si", "Si", "Si", "Si", "Si", "Si", "Si", "Si", "Si", "Si", "Si", "Si", "Si", "Si", "Si", "Si", "Si", "Si", "Si", "Si", "Si", "Si", "Si", "Si", "Si", "Si", "Si", "Si", "Si", "Si", "Si", "Si", "Si", "Si", "Si", "Si", "Si", "Si", "Si", "Si", "Si", "Si", "Si", "Si", "Si", "Si", "Si", "Si", "Si", "Si", "Si", "Si", "V", "Si", "Si", "Si", "Si", "Si", "Si", "Si", "Si", "Si", "Si", "Si", "V", "V", "V", "V", "V", "V", "V", "V", "V", "V", "V", "V", "V", "C", "C", "C", "C", "C", "C", "C", "C", "C", "C", "C", "C", "C", "V", "V", "V", "V", "V", "V", "V", "V", "V", "V", "V", "V", "V", "Al", "Al", "Al", "Al", "Al", "Al", "Al", "Al", "Al", "Al", "Al", "Al", "Al", "V", "V", "V", "V", "V", "V", "V", "V", "V", "V", "V", "V", "V", "C", "C", "C", "C", "C", "C", "C", "C", "C", "C", "C", "C", "C", "V", "V", "V", "V", "V", "V", "V", "V", "V", "V", "V", "V", "V", "Al", "Al", "Al", "Al", "Al", "Al", "Al", "Al", "Al", "Al", "Al", "Al", "Al"], "cartesian_positions_angstrom": [[-4.211, -1.973, -14.862], [-5.408, 0.638, -14.848], [-7.072, -1.727, -14.838], [-4.97, 5.461, -14.812], [-8.25, 0.896, -14.802], [-2.176, 5.218, -14.802], [-2.588, 0.367, -14.802], [-3.326, 7.788, -14.8], [-3.773, 2.925, -14.793], [-6.622, 3.185, -14.787], [-5.889, -4.275, -14.782], [-0.98, 2.653, -14.759], [-9.399, 3.445, -14.744], [-5.564, -1.022, -13.803], [-8.389, -0.752, -13.694], [-4.38, -3.58, -13.694], [-2.746, -1.268, -13.686], [-6.747, 1.56, -13.673], [-3.943, 1.281, -13.67], [-3.496, 6.162, -13.656], [-5.121, 3.845, -13.646], [-7.198, -3.303, -13.617], [-2.306, 3.604, -13.61], [-1.853, 8.478, -13.607], [-1.121, 1.053, -13.6], [-7.948, 4.111, -13.577], [-6.872, -0.095, -12.642], [-4.124, -0.395, -12.579], [-5.664, -2.595, -12.565], [-4.829, 7.106, -12.54], [-6.456, 4.8, -12.528], [-5.259, 2.239, -12.529], [-1.261, -0.569, -12.511], [-0.856, 4.327, -12.49], [-2.018, 6.837, -12.488], [-3.65, 4.552, -12.478], [-2.5, 1.947, -12.467], [-8.033, 2.465, -12.393], [-7.347, -4.885, -12.374], [-5.794, -0.896, -10.69], [-3.462, 7.874, -10.596], [-5.046, 5.537, -10.578], [-5.762, -3.966, -10.559], [-8.039, 0.348, -10.556], [-2.945, 0.164, -10.554], [-1.221, 2.917, -10.537], [-6.394, 3.266, -10.54], [-3.847, 2.752, -10.534], [-2.264, 5.284, -10.51], [-9.451, 3.357, -10.503], [-3.946, -2.184, -9.956], [-3.804, 6.636, -8.481], [-1.91, 3.295, -8.32], [-3.797, 0.018, -8.316], [-5.778, -3.35, -8.278], [-5.811, 3.322, -8.262], [-7.741, 0.046, -8.249], [-9.586, 3.345, -8.177], [-3.856, 4.441, -7.509], [-7.704, -2.206, -7.494], [-5.765, 1.098, -7.498], [-3.789, -2.237, -7.472], [-1.973, 7.78, -7.439], [-1.904, 1.101, -7.432], [-7.668, 4.455, -7.41], [-7.693, -2.221, -5.104], [-1.923, 7.773, -5.104], [-5.77, 1.11, -5.104], [-7.693, 4.442, -5.104], [-1.923, 1.11, -5.104], [-3.846, 4.442, -5.104], [-3.846, -2.221, -5.104], [-5.77, -1.11, -4.318], [-7.693, 2.221, -4.318], [-3.846, 2.221, -4.318], [-5.77, 5.552, -4.318], [-7.693, -4.442, -4.318], [-1.923, 5.552, -4.318], [-1.923, -1.11, -4.318], [-5.77, -1.11, -1.963], [-7.693, 2.221, -1.963], [-3.846, 2.221, -1.963], [-5.77, 5.552, -1.963], [-7.693, -4.442, -1.963], [-1.923, 5.552, -1.963], [-1.923, -1.11, -1.963], [-3.846, 0.0, -1.178], [-5.77, 3.331, -1.178], [-1.923, 3.331, -1.178], [-3.846, 6.662, -1.178], [-5.77, -3.331, -1.178], [-7.693, 0.0, -1.178], [-1.923, 9.993, -1.178], [-3.846, 0.0, 1.178], [-5.77, 3.331, 1.178], [-1.923, 3.331, 1.178], [-3.846, 6.662, 1.178], [-5.77, -3.331, 1.178], [-7.693, 0.0, 1.178], [-1.923, 9.993, 1.178], [-1.923, 1.11, 1.963], [-3.846, 4.442, 1.963], [-7.693, -2.221, 1.963], [-1.923, 7.773, 1.963], [-3.846, -2.221, 1.963], [-5.77, 1.11, 1.963], [-7.693, 4.442, 1.963], [-1.923, 1.11, 4.318], [-3.846, 4.442, 4.318], [-7.693, -2.221, 4.318], [-1.923, 7.773, 4.318], [-3.846, -2.221, 4.318], [-5.77, 1.11, 4.318], [-7.693, 4.442, 4.318], [-7.693, -4.442, 5.104], [-1.923, 5.552, 5.104], [-5.77, -1.11, 5.104], [-7.693, 2.221, 5.104], [-1.923, -1.11, 5.104], [-3.846, 2.221, 5.104], [-5.77, 5.552, 5.104], [-1.951, -1.107, 7.38], [-3.845, 2.154, 7.408], [-5.799, -1.136, 7.454], [-7.693, -4.485, 7.478], [-7.712, 2.243, 7.468], [-1.923, 5.5, 7.607], [-3.86, -0.048, 8.21], [-5.716, 3.26, 8.248], [-1.946, 3.185, 8.286], [-0.08, -0.048, 8.278], [-7.656, 0.048, 8.308], [-5.8, -3.323, 8.286], [-3.854, 6.747, 8.303], [-5.757, 5.535, 7.551], [-1.889, 6.755, 10.314], [-5.518, 2.573, 10.496], [-3.504, -0.263, 10.514], [-0.752, -0.427, 10.547], [-2.078, 2.58, 10.582], [-6.924, 0.313, 10.59], [-6.047, -3.016, 10.61], [-4.399, 7.322, 10.59], [-8.305, -2.026, 10.668], [-3.348, 4.819, 10.688], [-7.943, 2.59, 10.762], [-6.032, 5.187, 10.742], [-2.225, 0.652, 12.451], [-5.115, 0.848, 12.456], [-3.892, -1.731, 12.521], [-3.5, 3.195, 12.562], [-8.314, -3.709, 12.568], [-6.326, 3.443, 12.628], [-6.725, -1.453, 12.59], [-2.988, 8.006, 12.595], [-9.084, 3.647, 12.651], [-4.627, 5.745, 12.676], [-5.519, -4.039, 12.688], [-1.842, 5.492, 12.648], [-7.938, 1.081, 12.703], [-3.619, 1.536, 13.624], [-2.429, -1.013, 13.649], [-5.226, -0.762, 13.658], [-0.806, 1.301, 13.713], [-6.422, 1.784, 13.729], [-4.805, 4.102, 13.758], [-1.987, 3.836, 13.722], [-4.052, -3.321, 13.768], [-6.86, -3.059, 13.774], [-7.621, 4.35, 13.816], [-9.25, 2.061, 13.794], [-8.044, -0.533, 13.798], [-3.167, 6.417, 13.807], [-3.754, -0.066, 14.796], [-2.158, 2.208, 14.838], [-4.931, 2.45, 14.854], [-0.994, -0.323, 14.874], [-5.373, -2.353, 14.883], [-6.529, 0.163, 14.883], [-7.043, -4.688, 14.906], [-4.507, 7.39, 14.898], [-6.113, 5.038, 14.932], [-7.748, 2.725, 14.93], [-3.312, 4.763, 14.917], [-8.201, -2.148, 14.912], [-1.695, 7.093, 14.938], [-5.542, -4.003, 17.074], [-6.722, -1.451, 17.076], [-0.674, 2.9, 17.074], [-2.295, 0.605, 17.055], [-3.913, -1.687, 17.064], [-7.892, 1.106, 17.083], [-1.842, 5.464, 17.087], [-3.471, 3.157, 17.067], [-5.085, 0.855, 17.058], [-9.095, 3.676, 17.074], [-3.026, 8.045, 17.08], [-4.646, 5.74, 17.078], [-6.266, 3.415, 17.077], [-7.02, -4.696, 19.26], [-8.201, -2.137, 19.262], [-2.139, 2.22, 19.261], [-3.764, -0.082, 19.259], [-5.39, -2.389, 19.262], [-1.693, 7.091, 19.259], [-3.321, 4.781, 19.26], [-4.946, 2.476, 19.26], [-6.57, 0.172, 19.261], [-0.957, -0.337, 19.259], [-4.506, 7.35, 19.26], [-6.131, 5.042, 19.258], [-7.757, 2.736, 19.258], [-6.87, -3.072, 20.411], [-8.054, -0.509, 20.406], [-1.989, 3.846, 20.409], [-3.616, 1.54, 20.41], [-5.242, -0.766, 20.411], [-9.239, 2.053, 20.404], [-3.172, 6.41, 20.404], [-4.801, 4.102, 20.408], [-6.427, 1.796, 20.407], [-0.806, 1.284, 20.409], [-2.433, -1.022, 20.407], [-4.06, -3.328, 20.41], [-7.611, 4.358, 20.408], [-5.537, -4.013, 21.558], [-6.722, -1.446, 21.56], [-0.658, 2.906, 21.559], [-2.283, 0.598, 21.559], [-3.906, -1.704, 21.56], [-7.908, 1.115, 21.557], [-1.84, 5.472, 21.558], [-3.467, 3.163, 21.558], [-5.094, 0.857, 21.559], [-9.091, 3.672, 21.558], [-3.022, 8.033, 21.558], [-4.647, 5.728, 21.557], [-6.278, 3.417, 21.556], [-7.024, -4.709, 23.734], [-8.21, -2.131, 23.737], [-2.149, 2.209, 23.742], [-3.765, -0.083, 23.751], [-5.382, -2.387, 23.731], [-1.698, 7.099, 23.753], [-3.318, 4.781, 23.743], [-4.949, 2.475, 23.74], [-6.578, 0.188, 23.742], [-0.962, -0.343, 23.76], [-4.494, 7.348, 23.755], [-6.115, 5.033, 23.733], [-7.768, 2.738, 23.748]]}, "structure_relaxed_in_r2scan": {"lattice_angstrom": [[-1.923, 9.993, 0.0], [-7.693, -6.662, 0.0], [-1.297, -2.01, 40.654]], "species": ["V", "V", "V", "V", "V", "V", "V", "V", "V", "V", "V", "V", "V", "C", "C", "C", "C", "C", "C", "C", "C", "C", "C", "C", "C", "C", "V", "V", "V", "V", "V", "V", "V", "V", "V", "V", "V", "V", "V", "Si", "Si", "Si", "Si", "Si", "Si", "Si", "Si", "Si", "Si", "Si", "V", "Si", "Si", "Si", "Si", "Si", "Si", "Si", "Si", "Si", "Si", "Si", "Si", "Si", "Si", "Si", "Si", "Si", "Si", "Si", "Si", "Si", "Si", "Si", "Si", "Si", "Si", "Si", "Si", "Si", "Si", "Si", "Si", "Si", "Si", "Si", "Si", "Si", "Si", "Si", "Si", "Si", "Si", "Si", "Si", "Si", "Si", "Si", "Si", "Si", "Si", "Si", "Si", "Si", "Si", "Si", "Si", "Si", "Si", "Si", "Si", "Si", "Si", "Si", "Si", "Si", "Si", "Si", "Si", "Si", "Si", "Si", "Si", "Si", "Si", "Si", "Si", "Si", "Si", "Si", "Si", "Si", "Si", "Si", "Si", "V", "Si", "Si", "Si", "Si", "Si", "Si", "Si", "Si", "Si", "Si", "Si", "V", "V", "V", "V", "V", "V", "V", "V", "V", "V", "V", "V", "V", "C", "C", "C", "C", "C", "C", "C", "C", "C", "C", "C", "C", "C", "V", "V", "V", "V", "V", "V", "V", "V", "V", "V", "V", "V", "V", "Al", "Al", "Al", "Al", "Al", "Al", "Al", "Al", "Al", "Al", "Al", "Al", "Al", "V", "V", "V", "V", "V", "V", "V", "V", "V", "V", "V", "V", "V", "C", "C", "C", "C", "C", "C", "C", "C", "C", "C", "C", "C", "C", "V", "V", "V", "V", "V", "V", "V", "V", "V", "V", "V", "V", "V", "Al", "Al", "Al", "Al", "Al", "Al", "Al", "Al", "Al", "Al", "Al", "Al", "Al"], "cartesian_positions_angstrom": [[-4.213, -1.998, -14.86], [-5.41, 0.609, -14.856], [-7.071, -1.739, -14.847], [-4.965, 5.431, -14.79], [-8.243, 0.872, -14.795], [-2.181, 5.196, -14.778], [-2.586, 0.338, -14.806], [-3.326, 7.755, -14.79], [-3.774, 2.901, -14.784], [-6.617, 3.165, -14.776], [-5.883, -4.298, -14.784], [-0.979, 2.634, -14.768], [-9.406, 3.412, -14.746], [-5.565, -1.042, -13.809], [-8.389, -0.778, -13.695], [-4.381, -3.609, -13.685], [-2.74, -1.297, -13.692], [-6.747, 1.544, -13.678], [-3.936, 1.254, -13.682], [-3.491, 6.129, -13.627], [-5.123, 3.829, -13.629], [-7.198, -3.332, -13.637], [-2.314, 3.574, -13.612], [-1.849, 8.454, -13.603], [-1.118, 1.024, -13.615], [-7.948, 4.09, -13.581], [-6.872, -0.108, -12.645], [-4.13, -0.418, -12.594], [-5.685, -2.603, -12.586], [-4.83, 7.078, -12.538], [-6.465, 4.779, -12.478], [-5.254, 2.201, -12.533], [-1.272, -0.599, -12.485], [-0.852, 4.289, -12.504], [-1.994, 6.827, -12.452], [-3.648, 4.517, -12.407], [-2.492, 1.911, -12.464], [-8.031, 2.454, -12.37], [-7.353, -4.916, -12.38], [-5.792, -0.908, -10.71], [-3.44, 7.815, -10.602], [-5.071, 5.532, -10.573], [-5.772, -3.915, -10.569], [-7.98, 0.458, -10.576], [-2.961, 0.133, -10.571], [-1.17, 2.859, -10.56], [-6.364, 3.143, -10.561], [-3.83, 2.576, -10.468], [-2.149, 5.291, -10.451], [-9.496, 3.417, -10.526], [-3.9, -2.176, -9.979], [-3.8, 6.622, -8.436], [-1.941, 3.316, -8.355], [-3.797, 0.024, -8.313], [-5.784, -3.366, -8.275], [-5.789, 3.306, -8.271], [-7.743, 0.036, -8.263], [-9.597, 3.349, -8.185], [-3.862, 4.44, -7.482], [-7.713, -2.22, -7.497], [-5.765, 1.087, -7.488], [-3.786, -2.24, -7.468], [-1.966, 7.782, -7.436], [-1.914, 1.121, -7.431], [-7.662, 4.438, -7.417], [-7.693, -2.221, -5.104], [-1.923, 7.773, -5.104], [-5.77, 1.11, -5.104], [-7.693, 4.442, -5.104], [-1.923, 1.11, -5.104], [-3.846, 4.442, -5.104], [-3.846, -2.221, -5.104], [-5.77, -1.11, -4.318], [-7.693, 2.221, -4.318], [-3.846, 2.221, -4.318], [-5.77, 5.552, -4.318], [-7.693, -4.442, -4.318], [-1.923, 5.552, -4.318], [-1.923, -1.11, -4.318], [-5.77, -1.11, -1.963], [-7.693, 2.221, -1.963], [-3.846, 2.221, -1.963], [-5.77, 5.552, -1.963], [-7.693, -4.442, -1.963], [-1.923, 5.552, -1.963], [-1.923, -1.11, -1.963], [-3.846, 0.0, -1.178], [-5.77, 3.331, -1.178], [-1.923, 3.331, -1.178], [-3.846, 6.662, -1.178], [-5.77, -3.331, -1.178], [-7.693, 0.0, -1.178], [-1.923, 9.993, -1.178], [-3.846, 0.0, 1.178], [-5.77, 3.331, 1.178], [-1.923, 3.331, 1.178], [-3.846, 6.662, 1.178], [-5.77, -3.331, 1.178], [-7.693, 0.0, 1.178], [-1.923, 9.993, 1.178], [-1.923, 1.11, 1.963], [-3.846, 4.442, 1.963], [-7.693, -2.221, 1.963], [-1.923, 7.773, 1.963], [-3.846, -2.221, 1.963], [-5.77, 1.11, 1.963], [-7.693, 4.442, 1.963], [-1.923, 1.11, 4.318], [-3.846, 4.442, 4.318], [-7.693, -2.221, 4.318], [-1.923, 7.773, 4.318], [-3.846, -2.221, 4.318], [-5.77, 1.11, 4.318], [-7.693, 4.442, 4.318], [-7.693, -4.442, 5.104], [-1.923, 5.552, 5.104], [-5.77, -1.11, 5.104], [-7.693, 2.221, 5.104], [-1.923, -1.11, 5.104], [-3.846, 2.221, 5.104], [-5.77, 5.552, 5.104], [-1.949, -1.131, 7.394], [-3.844, 2.166, 7.4], [-5.784, -1.145, 7.447], [-7.69, -4.489, 7.487], [-7.69, 2.234, 7.491], [-1.925, 5.496, 7.598], [-3.852, -0.038, 8.212], [-5.702, 3.261, 8.284], [-1.943, 3.197, 8.31], [-0.075, -0.065, 8.278], [-7.641, 0.028, 8.312], [-5.783, -3.331, 8.294], [-3.877, 6.711, 8.312], [-5.759, 5.509, 7.528], [-1.968, 6.678, 10.35], [-5.289, 2.696, 10.552], [-3.747, -0.069, 10.559], [-0.612, -0.294, 10.583], [-2.027, 2.458, 10.598], [-7.002, 0.272, 10.606], [-6.014, -2.954, 10.616], [-4.479, 7.213, 10.598], [-8.286, -2.057, 10.651], [-3.391, 4.769, 10.683], [-7.791, 2.704, 10.737], [-6.135, 5.182, 10.722], [-2.223, 0.665, 12.406], [-5.126, 0.884, 12.422], [-3.89, -1.696, 12.47], [-3.486, 3.207, 12.546], [-8.304, -3.703, 12.569], [-6.299, 3.465, 12.637], [-6.727, -1.445, 12.553], [-2.979, 8.042, 12.505], [-9.048, 3.678, 12.64], [-4.611, 5.761, 12.646], [-5.518, -4.018, 12.682], [-1.84, 5.496, 12.603], [-7.927, 1.114, 12.673], [-3.615, 1.546, 13.619], [-2.424, -0.99, 13.618], [-5.225, -0.738, 13.642], [-0.799, 1.313, 13.699], [-6.42, 1.803, 13.736], [-4.786, 4.124, 13.767], [-1.98, 3.851, 13.729], [-4.04, -3.288, 13.748], [-6.86, -3.035, 13.772], [-7.602, 4.371, 13.824], [-9.241, 2.085, 13.772], [-8.04, -0.511, 13.769], [-3.157, 6.446, 13.764], [-3.752, -0.052, 14.775], [-2.144, 2.222, 14.823], [-4.924, 2.469, 14.851], [-0.982, -0.307, 14.838], [-5.371, -2.335, 14.862], [-6.536, 0.175, 14.861], [-7.025, -4.664, 14.902], [-4.492, 7.408, 14.854], [-6.11, 5.071, 14.918], [-7.748, 2.749, 14.921], [-3.296, 4.792, 14.893], [-8.195, -2.126, 14.898], [-1.689, 7.113, 14.892], [-5.535, -3.979, 17.051], [-6.711, -1.434, 17.046], [-0.668, 2.919, 17.047], [-2.291, 0.621, 17.025], [-3.9, -1.667, 17.028], [-7.888, 1.121, 17.052], [-1.831, 5.489, 17.055], [-3.459, 3.173, 17.035], [-5.075, 0.868, 17.028], [-9.094, 3.698, 17.047], [-3.015, 8.067, 17.042], [-4.634, 5.762, 17.045], [-6.257, 3.436, 17.051], [-7.012, -4.677, 19.215], [-8.194, -2.115, 19.216], [-2.13, 2.239, 19.216], [-3.757, -0.065, 19.213], [-5.383, -2.369, 19.216], [-1.687, 7.11, 19.216], [-3.314, 4.802, 19.214], [-4.94, 2.495, 19.214], [-6.565, 0.191, 19.216], [-0.949, -0.32, 19.214], [-4.498, 7.368, 19.214], [-6.125, 5.061, 19.214], [-7.752, 2.753, 19.213], [-6.86, -3.05, 20.365], [-8.044, -0.487, 20.363], [-1.98, 3.868, 20.362], [-3.606, 1.561, 20.363], [-5.232, -0.744, 20.365], [-9.23, 2.074, 20.361], [-3.164, 6.432, 20.361], [-4.791, 4.123, 20.362], [-6.418, 1.818, 20.362], [-0.796, 1.306, 20.363], [-2.423, -1.0, 20.363], [-4.049, -3.306, 20.364], [-7.602, 4.38, 20.362], [-5.526, -3.988, 21.512], [-6.711, -1.422, 21.513], [-0.646, 2.932, 21.511], [-2.272, 0.626, 21.511], [-3.897, -1.68, 21.512], [-7.896, 1.141, 21.51], [-1.83, 5.497, 21.512], [-3.457, 3.19, 21.51], [-5.083, 0.883, 21.511], [-9.08, 3.699, 21.51], [-3.012, 8.057, 21.513], [-4.639, 5.751, 21.51], [-6.269, 3.444, 21.51], [-7.013, -4.684, 23.67], [-8.198, -2.105, 23.672], [-2.144, 2.236, 23.679], [-3.754, -0.059, 23.688], [-5.369, -2.364, 23.668], [-1.683, 7.127, 23.693], [-3.304, 4.806, 23.685], [-4.936, 2.5, 23.684], [-6.565, 0.219, 23.68], [-0.951, -0.322, 23.696], [-4.478, 7.369, 23.694], [-6.1, 5.054, 23.677], [-7.753, 2.765, 23.689]]}}], "notes_on_the_results": {"notes": ["the search could add or remove atoms at the chemical potentials given, as if from a reservoir, and the interface energy includes what that gained; had the two crystals been their only source, with pure elements left over, the same cells would give 1.48 J/m², or less if those elements reacted in turn"]}, "run_times": ["structure search with the learned potential PET-MAD, 3 runs (165 to 251 atoms): 964 to 1,767 s each on 16 vCPUs (AMD EPYC).", "r²SCAN relaxation in our DFT code, 3 runs (165 to 251 atoms): 313 to 1,684 s each on 16 vCPUs (Intel Xeon).", "r²SCAN single point in our DFT code (165 atoms): 1,325 s on 16 vCPUs (Intel Xeon).", "r²SCAN single point in our DFT code, 2 runs (237 to 251 atoms): 240 to 256 s each on 60 vCPUs (Intel Xeon)."]}